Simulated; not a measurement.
{"formula": "Ac2MnFeO6", "space_group": "Cmmm", "property": "refractive index and optical absorption", "method": {"name": "r²SCAN+U by independent particles, moved to HSE06's gap, without excitons, local fields, phonons or spin–orbit coupling", "program": "dft", "known_error": "We have no test on magnets, and in our tests on 54 other crystals with direct gaps over 1.2 eV, it missed the refractive index measured below the gap by 3% on average."}, "notes": ["In a magnet one shift for all transitions is crude, and those within an ion's own shell, which colour many such crystals, are missing.", "The onsets share the error of HSE06's gap. In our tests on 44 magnetic insulators of 3d metals, HSE06 missed the measured gap, mostly an edge of absorption, by 0.7 eV on average, and was usually too wide.", "The remaining notes are on the crystal's structure and ground state.", "In our tests on oxides, the gap in r²SCAN with a U missed measured ones by 0.5 eV on average, and was about as often too wide as too narrow.", "r²SCAN+U can choose the wrong magnetic order, or give one to a crystal that really has none.", "With a U, an order of the d orbitals can distort a crystal far more than it really does."], "caution": "The crystal's structure or ground state is in some doubt; see the notes after the results.", "structure": {"cell": {"a": 7.813, "b": 8.141, "c": 3.959}, "sites": [["Mn", "2a", 0, 0, 0], ["Fe", "2b", 0.5, 0, 0], ["Ac", "4f", 0.25, 0.25, 0.5], ["O", "2c", 0.5, 0, 0.5], ["O", "2d", 0, 0, 0.5], ["O", "4g", 0.243, 0, 0], ["O", "4i", 0, 0.2572, 0]], "relaxed_in": "r²SCAN+U (U = 1.7 eV on Mn and 2.5 eV on Fe)", "starting_structure": "a calculated one from the Alexandria database"}, "values": {"refractive_index_at_long_wavelengths": 2.27, "electronic_permittivity": 5.14, "refractive_index_at_589_nm": 2.38, "refractive_index_at_589_nm_by_polarisation": {"along a": 2.42, "along b": 2.37, "along c": 2.36}, "birefringence_at_long_wavelengths": 0.057, "birefringence_at_589_nm": 0.058, "abbe_number": null, "onset_of_direct_absorption_at_1_per_μm_eV": 2.67, "onset_above_band_gap_eV": 0.22, "onset_of_direct_absorption_at_10_per_μm_eV": 3.67, "direct_absorption_at_589_nm_per_μm": 0, "efficiency_of_an_ideal_solar_cell_0.5_μm_thick_by_direct_absorption_percent": 8.3}, "ground_state": {"method": "r²SCAN+U", "program": "dft", "energy_above_hull_meV_per_atom": 33, "magnetic_order": "antiferromagnetic"}, "notes_on_the_results": {"notes": ["Every transition is moved up by 1.17 eV, which makes the least direct gap 2.67 eV, as in HSE06. The band gap in HSE06 is 2.45 eV, and without phonons nothing is absorbed between the two.", "The transition across r²SCAN+U's least direct gap is weak: its Kane energy 2|p|²/m is 0.15 eV, as a mean over polarisations (0.00 along a, 0.00 along b and 0.44 along c). The first transition at that point whose mean Kane energy is 1 eV or more lies 1.61 eV higher.", "Some polarisation reaches 1 per μm at 2.67 eV, and at 2.86 eV all of them do, a spread of 0.19 eV. By axis, it is first reached at 2.86 eV along a, 2.69 eV along b and 2.67 eV along c.", "Up to 10 eV, the mean ε₂, smoothed by 0.1 eV, has peaks of 1.2 at 2.9 eV, 3.0 at 4.3 eV, 3.9 at 6.0 eV and 4.0 at 7.4 eV.", "The mean index rises by 0.1535 from 656 to 486 nm, for an Abbe number of 9.0, which doesn't count, since the crystal absorbs at or near those wavelengths.", "Sunlight (AM1.5G) offers 6.9 mA/cm² above the band gap of 2.45 eV, of which a film 500 nm thick on a mirror, with no reflection at its front, absorbs 4.2 by direct transitions. With only the radiative loss of a perfect absorber with that gap, a film's efficiency would be 8.3%.", "The remaining notes are on the crystal's structure and ground state.", "The crystal's relaxation began in space group P4/mmm with 10 atoms in the primitive cell, and didn't keep that symmetry.", "Against the structure on which the magnetic orders were first compared, the lowest one's relaxation strains the crystal by up to 3.6% and shifts atoms by up to 0.10 Å."]}, "run_times": {"this_property": ["HSE06 single point with band energies (20 atoms, 3×3×3 k-mesh, bands at 8 k-points, spin-polarised): 53 s on 32 vCPUs (Intel Xeon).", "r²SCAN+U single point with independent-particle optics, 2 runs (20 atoms, 192 k-points, spin-polarised): 35 s (1 k-point for the optics, 96 empty bands) and 81 min (125 empty bands, k·p interpolation between the k-points) on 16 vCPUs (Intel Xeon).", "Together these used 22 vCPU-hours."]}}